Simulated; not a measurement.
{"formula": "K2Sc2NpS6", "space_group": "C2/m", "property": "altermagnetism and spin splitting", "method": {"name": "r²SCAN+rVV10", "program": "dft", "known_error": "Its classing of a given order agreed with a second analysis for all 137 antiferromagnets in our tests, so it is as sure as the calculated order and structure."}, "notes": ["The values leave out spin–orbit coupling.", "The remaining notes are on the crystal's structure and ground state.", "A partly filled 5f shell has several states in r²SCAN, and a calculation can end in one that is up to 0.1 eV per atom above the lowest, with another gap and another ranking of the magnetic orders.", "The moments on neptunium are the spins alone, without the orbital moment, which opposes the spin and is usually as large or larger. The real moments on neptunium, and their order, may be quite different, or they may vanish.", "r²SCAN puts the filled 5f levels of neptunium too high and the empty ones too low, so the real gap may be much wider than r²SCAN's.", "With spin–orbit coupling a gap in r²SCAN+rVV10 is usually too narrow, so it needn't be nearer the real one than the gap without.", "r²SCAN+rVV10 can choose the wrong magnetic order, or give one to a crystal that really has none."], "structure": {"cell": {"a": 6.621, "b": 11.535, "c": 7.713, "beta": 106.64}, "sites": [["K", "4g", 0, 0.1661, 0], ["Sc", "4h", 0, 0.3333, 0.5], ["Np", "2c", 0, 0, 0.5], ["S", "4i", 0.2787, 0, 0.3065], ["S", "8j", 0.2346, 0.1716, 0.6928]], "relaxed_in": "r²SCAN+rVV10", "starting_structure": "a calculated one from the Alexandria database"}, "values": {"is_altermagnet": false, "largest_spin_moment_within_a_sphere_μB": 2.91}, "ground_state": {"method": "r²SCAN+rVV10", "program": "dft", "energy_above_hull_meV_per_atom": 3, "magnetic_order": "antiferromagnetic"}, "notes_on_the_results": {"notes": ["In the calculated order, spins are opposed in all of the Np–Np pairs at 6.62 Å and in half at 6.65 Å. The real crystal's pattern can be another.", "It isn't an altermagnet, since a translation takes one spin's atoms to the other's, which makes the two spins' bands the same at every k-point. None of the orders that were searched is one."]}}